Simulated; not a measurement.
{"formula": "Mo2P4O15", "space_group": "P2_1/c", "property": "electric field gradients and quadrupole couplings", "method": {"name": "r²SCAN+U (U = 2.7 eV on Mo)", "program": "dft", "known_error": "In our tests on 74 crystals, none a known magnet or with a U, 83 quadrupole couplings lay typically 10% from the measured ones, but small ones can be far off, and in four salts with nearly degenerate d orbitals Fe's Mössbauer splittings were mostly 1.6 to 3 times too large."}, "notes": ["The gradients are for atoms at rest. Vzz is the tensor's principal value of largest size. A coupling is the size of eQVzz/h, for the isotope's tabulated quadrupole moment Q (Stone, IAEA, INDC(NDS)-0833, 2021). A site's number counts its element's sites in the structure's order.", "The gradients are those of the magnetic state, whose order, uneven filling of the orbitals or slight distortion can give a site a gradient or an asymmetry that the structure's symmetry forbids. Where it makes a site's atoms differ, the largest is given. An NQR line leaves out the hyperfine field of that order, which would split it.", "The remaining notes are on the crystal's structure and ground state.", "The gap in r²SCAN+U may be too narrow, but a U on Mo or W can also open a gap in a crystal that is really a metal.", "r²SCAN+U can choose the wrong magnetic order, or give one to a crystal that really has none.", "A U can give moments to a compound with one d electron that really has none, as it does the metal SrVO₃, and VO₂, whose ions really pair."], "caution": "The crystal's structure or ground state is in some doubt; see the notes after the results.", "structure": {"cell": {"a": 8.351, "b": 6.698, "c": 10.941, "beta": 105.67}, "sites": [["Mo", "4e", 0.2995, 0.2434, 0.3432], ["P", "4e", 0.0831, 0.6257, 0.6214], ["P", "4e", 0.3187, 0.5533, 0.1003], ["O", "2a", 0, 0, 0], ["O", "4e", 0.0471, 0.2294, 0.8309], ["O", "4e", 0.1735, 0.714, 0.0585], ["O", "4e", 0.2054, -0.0027, 0.2147], ["O", "4e", 0.2597, 0.1004, 0.6791], ["O", "4e", 0.3304, 0.0276, 0.4747], ["O", "4e", 0.3428, 0.0627, 0.9404], ["O", "4e", 0.4734, 0.6651, 0.1737]], "relaxed_in": "r²SCAN+U (U = 2.7 eV on Mo)", "starting_structure": "a calculated one from the Alexandria database"}, "values": {"sites": {"Mo": {"Vzz_1e21_V_per_m2": -2.83, "asymmetry": 0.61, "isotope": "95Mo", "quadrupole_coupling_size_MHz": 1.5, "highest_NQR_line_MHz": 0.425}, "P1": {"Vzz_1e21_V_per_m2": -6.29, "asymmetry": 0.67}, "P2": {"Vzz_1e21_V_per_m2": 4.54, "asymmetry": 0.04}, "O1": {"Vzz_1e21_V_per_m2": 16.3, "asymmetry": 0.02, "Vzz_axis": "towards a neighbouring P", "isotope": "17O", "quadrupole_coupling_size_MHz": 10.1, "highest_NQR_line_MHz": 3.02}, "O2": {"Vzz_1e21_V_per_m2": 10.9, "asymmetry": 0.24, "Vzz_axis": "towards a neighbouring P", "isotope": "17O", "quadrupole_coupling_size_MHz": 6.73, "highest_NQR_line_MHz": 2.0}, "O3": {"Vzz_1e21_V_per_m2": 14.0, "asymmetry": 0.38, "Vzz_axis": "at 20° to its shortest bond (to P)", "isotope": "17O", "quadrupole_coupling_size_MHz": 8.68, "highest_NQR_line_MHz": 2.53}, "O4": {"Vzz_1e21_V_per_m2": 9.63, "asymmetry": 0.17, "Vzz_axis": "towards a neighbouring P", "isotope": "17O", "quadrupole_coupling_size_MHz": 5.96, "highest_NQR_line_MHz": 1.78}, "O5": {"Vzz_1e21_V_per_m2": 10.8, "asymmetry": 0.09, "Vzz_axis": "towards a neighbouring P", "isotope": "17O", "quadrupole_coupling_size_MHz": 6.66, "highest_NQR_line_MHz": 1.99}, "O6": {"Vzz_1e21_V_per_m2": 11.2, "asymmetry": 0.15, "Vzz_axis": "towards a neighbouring P", "isotope": "17O", "quadrupole_coupling_size_MHz": 6.93, "highest_NQR_line_MHz": 2.07}, "O7": {"Vzz_1e21_V_per_m2": -5.29, "asymmetry": 0.09, "Vzz_axis": "towards a neighbouring Mo", "isotope": "17O", "quadrupole_coupling_size_MHz": 3.28, "highest_NQR_line_MHz": 0.981}, "O8": {"Vzz_1e21_V_per_m2": 10.5, "asymmetry": 0.12, "Vzz_axis": "at 12° to its shortest bond (to P)", "isotope": "17O", "quadrupole_coupling_size_MHz": 6.52, "highest_NQR_line_MHz": 1.95}}}, "ground_state": {"method": "r²SCAN+U", "program": "dft", "energy_above_hull_meV_per_atom": 0, "magnetic_order": "antiferromagnetic"}, "notes_on_the_results": {"notes": ["By Löwdin's projections, O1's p orbital along the axis of Vzz holds 1.49 electrons, and the two across it 1.84 each on average; O3's p orbital along the axis of Vzz holds 1.48 electrons, and the two across it 1.81 each on average; O6's p orbital along the axis of Vzz holds 1.53 electrons, and the two across it 1.79 each on average. These counts move charge from anions to cations, so they compare only between sites with like neighbours, and to about 0.03 electron. In our tests such counts followed large changes of a gradient, but not always those of about 10%.", "The remaining notes are on the crystal's structure and ground state.", "The electrons with a U may settle in several states, and this is the lowest that a search found in this cell."]}, "run_times": {"this_property": ["r²SCAN+U single point with electric field gradients (42 atoms, 72 k-points, spin-polarised): 2.0 min on 16 vCPUs (AMD EPYC).", "r²SCAN+U single point (42 atoms, 72 k-points, spin-polarised): 2.2 min on 16 vCPUs (AMD EPYC).", "Together these used 69 vCPU-minutes."]}}